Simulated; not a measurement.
{"formula": "SrCrF5", "space_group": "C2/c", "property": "band gap", "method": {"name": "HSE06, without phonons or spin–orbit coupling", "program": "dft", "known_error": "In our tests on 44 magnetic insulators of 3d metals, HSE06 missed the measured gap, mostly an edge of absorption, by 0.7 eV on average, and was usually too wide."}, "notes": ["Excitations within a partly filled d shell can absorb light far below this gap.", "Coordinates of k are in the reciprocal axes of the conventional cell.", "The remaining notes are on the crystal's structure and ground state.", "r²SCAN+U can choose the wrong magnetic order, or give one to a crystal that really has none."], "caution": "The crystal's structure or ground state is in some doubt; see the notes after the results.", "values": {"band_gap_eV": 5.07, "gap_type": "direct", "valence_top_at": "zone-boundary point k = (1, 0, 0)", "conduction_bottom_at": "zone-boundary point k = (1, 0, 0)", "least_direct_gap_eV": 5.07, "sizes_of_the_largest_moments_within_atomic_spheres_μB": {"Cr": 2.4}}, "structure": {"cell": {"a": 9.302, "b": 6.72, "c": 7.722, "beta": 114.58}, "sites": [["Sr", "4e", 0, 0.453, 0.25], ["Cr", "4a", 0, 0, 0], ["F", "4e", 0, 0.0628, 0.25], ["F", "8f", 0.0115, 0.282, -0.0281], ["F", "8f", 0.2209, 0.0191, 0.6128]], "relaxed_in": "r²SCAN+U (U = 1 eV on Cr)", "starting_structure": "a calculated one from the Open Quantum Materials Database"}, "ground_state": {"method": "r²SCAN+U", "program": "dft", "energy_above_hull_meV_per_atom": 25, "band_gap_eV": 3.27, "magnetic_order": "antiferromagnetic"}, "notes_on_the_results": {"notes": ["The remaining notes are on the crystal's structure and ground state.", "The crystal's relaxation moved far from the starting structure.", "The crystal lies 25 meV per atom above another structure of this formula, one built by analogy with a form of BaCrF₅, in space group P2_12_12_1.", "In rougher runs, whose k-points may differ, another magnetic order lies only 2.7 meV per Cr above the one that is given, and has a gap in r²SCAN+U that is about 0.4 eV narrower."]}, "run_times": {"this_property": ["HSE06 single point with band energies (14 atoms, 30 k-points, bands at 6 k-points, spin-polarised): 66 s on 16 vCPUs (Intel Xeon)."]}}